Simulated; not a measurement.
{"formula": "Ca3MgTe4", "space_group": "P4/mmm", "property": "phonon spectrum", "method": {"name": "harmonic phonons by finite displacements in r²SCAN+rVV10", "program": "The DFT code for the forces and phonopy 4.13 for the interpolation, with our own scripts for the force constants and sums", "known_error": "In our tests of r²SCAN on insulators without moments, the highest optical frequency at Γ, without any longitudinal shift, was typically 1.3% from the measured one (91 crystals) and the entropy at 298 K 1.2% (62), with nine in ten within about 6 and 4%, but one soft polar mode was 30% too low."}, "notes": ["The force constants are from frozen waves at 8 distinct wavevectors, on a superlattice that is at least 12 Å across.", "The LO–TO splitting is from Born charges and ε∞ found by perturbation theory with r²SCAN.", "The optical frequencies at Γ are without the shift of the longitudinal modes.", "The sums over the modes are given whether or not the crystal survives to each temperature, and leave out anharmonicity and thermal expansion.", "An instability between the calculated wavevectors could be missed, as could a weak one to a uniform strain.", "The Debye temperature is that of a Debye spectrum with the same mean frequency, and can lie far from the usual one, which rests on the sound waves.", "The dispersion's lines are in the reciprocal axes of the conventional cell, and run from Γ up to the wave that doubles the primitive cell. A point with * is interpolated, which is least sure for the lowest branches, and can make a real mode imaginary. At ζ = 0 the longitudinal modes have their shift for that direction.", "The values leave out spin–orbit coupling.", "The remaining notes are on the crystal's structure and ground state.", "The gap in r²SCAN+rVV10 is typically 20 to 30% too narrow, by our tests.", "With spin–orbit coupling a gap in r²SCAN+rVV10 is usually too narrow, so it needn't be nearer the real one than the gap without."], "structure": {"cell": {"a": 4.432, "c": 12.46}, "sites": [["Ca", "1a", 0, 0, 0], ["Ca", "2h", 0.5, 0.5, 0.2533], ["Mg", "1b", 0, 0, 0.5], ["Te", "1c", 0.5, 0.5, 0], ["Te", "1d", 0.5, 0.5, 0.5], ["Te", "2g", 0, 0, 0.259]], "relaxed_in": "r²SCAN+rVV10", "starting_structure": "a calculated one from the Alexandria database"}, "values": {"has_imaginary_modes": false, "highest_frequency_cm-1": 242, "optical_frequencies_at_gamma_cm-1": [29, 29, 44, 44, 48, 48, 58, 58, 80, 96, 111, 144, 178, 178, 180, 180, 182, 182, 186, 194, 197], "highest_longitudinal_frequency_at_gamma_cm-1": 242, "frequencies_at_zone_boundary_cm-1": {"Z": [27, 27, 28, 28, 29, 29, 53, 53, 57, 57, 59, 60, 100, 104, 163, 179, 179, 180, 180, 181, 182, 182, 213, 236], "X": [37, 60, 64, 68, 94, 96, 98, 100, 101, 103, 115, 118, 123, 138, 152, 154, 155, 156, 157, 195, 201, 206, 238, 239], "R": [37, 57, 80, 82, 87, 94, 95, 96, 98, 103, 116, 117, 118, 139, 154, 154, 156, 157, 160, 182, 216, 221, 228, 228], "M": [50, 50, 54, 56, 58, 58, 74, 74, 77, 77, 83, 83, 89, 111, 141, 167, 180, 184, 184, 187, 187, 189, 189, 193], "A": [50, 50, 65, 65, 65, 65, 73, 74, 80, 80, 82, 82, 84, 87, 144, 167, 182, 184, 184, 187, 187, 189, 189, 195]}, "dispersion_cm-1": {"(ζ, 0, 0)": {"ζ = 0": [0, 0, 0, 29, 44, 44, 47, 48, 54, 58, 80, 94, 96, 111, 144, 178, 180, 180, 181, 181, 186, 194, 197, 231], "ζ = 1/8*": [20, 26, 38, 38, 52, 52, 57, 58, 63, 69, 80, 93, 109, 112, 143, 165, 175, 177, 179, 179, 194, 203, 207, 228], "ζ = 1/4*": [38, 41, 58, 58, 67, 71, 77, 78, 78, 83, 93, 100, 113, 131, 140, 157, 167, 169, 172, 181, 195, 216, 222, 223], "ζ = 3/8*": [39, 54, 60, 74, 82, 88, 89, 95, 97, 98, 108, 112, 119, 139, 148, 156, 158, 160, 162, 191, 195, 212, 233, 234], "ζ = 1/2": [37, 60, 64, 68, 94, 96, 98, 100, 101, 103, 115, 118, 123, 138, 152, 154, 155, 156, 157, 195, 201, 206, 238, 239]}, "(ζ, ζ, 0)": {"ζ = 0": [0, 0, 0, 29, 44, 44, 47, 48, 54, 58, 80, 94, 96, 111, 144, 178, 180, 180, 181, 181, 186, 194, 197, 231], "ζ = 1/8*": [27, 27, 37, 48, 52, 56, 64, 67, 74, 79, 82, 94, 112, 117, 141, 158, 174, 180, 181, 183, 194, 205, 208, 219], "ζ = 1/4": [45, 46, 47, 56, 65, 68, 74, 75, 93, 101, 107, 110, 117, 135, 138, 154, 170, 182, 184, 186, 186, 194, 208, 209], "ζ = 3/8*": [50, 54, 56, 62, 66, 72, 75, 81, 85, 92, 93, 102, 105, 112, 141, 162, 174, 182, 184, 186, 189, 193, 194, 196], "ζ = 1/2": [50, 50, 54, 56, 58, 58, 74, 74, 77, 77, 83, 83, 89, 111, 141, 167, 180, 184, 184, 187, 187, 189, 189, 193]}, "(0, 0, ζ)": {"ζ = 0": [0, 0, 0, 29, 29, 44, 44, 48, 48, 58, 58, 80, 96, 111, 170, 178, 178, 180, 180, 181, 181, 187, 194, 242], "ζ = 1/8*": [7, 7, 16, 29, 29, 42, 42, 49, 49, 58, 58, 82, 92, 112, 169, 178, 178, 180, 180, 181, 181, 185, 198, 241], "ζ = 1/4*": [15, 15, 29, 29, 31, 38, 38, 51, 51, 58, 58, 83, 87, 112, 166, 179, 179, 180, 180, 182, 182, 182, 205, 240], "ζ = 3/8*": [21, 21, 29, 29, 33, 33, 46, 53, 53, 57, 57, 72, 94, 109, 163, 179, 179, 180, 180, 181, 182, 182, 210, 237], "ζ = 1/2": [27, 27, 28, 28, 29, 29, 53, 53, 57, 57, 59, 60, 100, 104, 163, 179, 179, 180, 180, 181, 182, 182, 213, 236]}}, "density_of_states": {"bin_width_cm-1": 20, "percent_of_modes": [0, 2, 11, 15, 16, 10, 3, 8, 11, 13, 7, 3]}, "mean_frequency_cm-1": 123, "mean_frequency_by_element_cm-1": {"Ca": 167, "Mg": 123, "Te": 91}, "debye_temperature_of_the_mean_frequency_K": 237, "widest_gap_cm-1": 0, "zero_point_energy_meV_per_atom": 23.0, "vibrational_free_energy_meV_per_atom": {"50 K": 22, "100 K": 16, "200 K": -10, "298 K": -48, "600 K": -206, "1000 K": -477}, "vibrational_entropy_J_per_K_mol_atoms": {"50 K": 6.4, "100 K": 17.0, "200 K": 31.8, "298 K": 41.2, "600 K": 58.3, "1000 K": 71.0}, "isochoric_heat_capacity_J_per_K_mol_atoms": {"50 K": 11.0, "100 K": 18.9, "200 K": 23.1, "298 K": 24.1, "600 K": 24.7, "1000 K": 24.9}, "isochoric_specific_heat_at_298_K_J_per_g_K": 0.294, "mean_on_site_force_constant_N_per_m": {"Ca": 70, "Mg": 26, "Te": 74}, "rms_displacement_along_one_axis_at_298_K_Å": {"Ca": 0.108, "Mg": 0.214, "Te": 0.107}, "rms_displacement_along_one_axis_at_0_K_Å": {"Ca": 0.054, "Mg": 0.086, "Te": 0.041}, "rms_displacement_by_axis_at_298_K_Å": {"Ca": {"c": 0.111, "perpendicular to c": 0.107}, "Mg": {"c": 0.125, "perpendicular to c": 0.247}, "Te": {"c": 0.103, "perpendicular to c": 0.108}}}, "ground_state": {"method": "r²SCAN+rVV10", "program": "dft", "energy_above_hull_meV_per_atom": 36, "magnetic_order": "none"}, "notes_on_the_results": {"notes": ["The zone's boundary is listed only where a wave doubles the cell. The softest mode there has 81% of its kinetic energy on Te and 13% on Ca, and moves the atoms mostly perpendicular to c.", "The spectrum has no gap wider than 6 cm⁻¹."]}, "run_times": {"this_property": ["r²SCAN+rVV10 single point (8 atoms, 128 k-points): 18 s on 4 vCPUs (Intel Xeon).", "r²SCAN+rVV10 single point, 40 runs: from 6 s (8 atoms, 128 k-points) to 47 s (32 atoms, 32 k-points) on 16 vCPUs, summing to 13 min.", "r²SCAN DFPT permittivity and Born charges with their ground state (8 atoms, 72 k-points, 200-point k-mesh for the density and further k-points of its own for the field's response): 27 s on 16 vCPUs (AMD EPYC).", "phonopy, phonon spectrum and thermal properties from given force constants (8 atoms): 2 s on 4 vCPUs (Intel Xeon).", "phonopy, phonon density of states from given force constants (8 atoms): 1 s on 4 vCPUs (Intel Xeon).", "phonopy, phonon dispersion from given force constants (8 atoms): 1 s on 4 vCPUs (Intel Xeon).", "Together these used 3.6 vCPU-hours."]}}